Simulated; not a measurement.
{"formula": "YAu2Ga2", "space_group": "I4/mmm", "property": "relaxed structure and formation energy", "method": {"name": "r²SCAN", "program": "our DFT code", "known_error": "On alloys and other crystals with few anions or none in our tests, it missed measured formation enthalpies by 0.05 eV per atom and volumes by 1.5% on average. Its competing phases and elements may have used any of our builds. Put on one zero, their energies agreed within 0.13 meV per atom in nine of ten, but about one magnetic run in fifty ended in another state."}, "notes": ["A learned potential took the relaxation's first steps, and DFT finished it. No distortion of lower symmetry was looked for, except any that an order of spins or orbitals brings, so the crystal may be unstable against one.", "The values with spin–orbit coupling rest on a further run, with no atom moved. All the others leave it out. In our tests on six compounds, our DFT code and VASP differed by 0.01 eV per atom on average in the coupling's effect on the formation energy.", "The hull is built from a list of measured and predicted phases of these elements, in the same method. Most of those were relaxed by a learned potential and then loosely by DFT, which in a few left the potential's cell as it was.", "In our tests the cohesive energies of 22 transition metals missed by 0.4 eV per atom on average, and a compound carries its elements' errors in proportion.", "The states at the Fermi level are averaged over about 0.1 eV.", "The formation energy is relative to hcp Y (ferromagnetic in r²SCAN, unlike the real metal; the moments lower that metal by about 40 meV per Y atom), fcc Au and α-Ga."], "structure": {"cell": {"a": 4.02, "c": 12.189}, "sites": [["Y", "2a", 0, 0, 0], ["Au", "4e", 0, 0, 0.3889], ["Ga", "4d", 0, 0.5, 0.25]], "relaxed_in": "r²SCAN", "before_relaxation": {"source": "a calculated one from the Alexandria database", "space_group": "I4/mmm", "cell": {"a": 4.037, "c": 12.462}, "sites": [["Y", "2a", 0, 0, 0], ["Au", "4e", 0, 0, 0.3904], ["Ga", "4d", 0, 0.5, 0.25]]}}, "values": {"formation_energy_eV_per_atom": -0.64, "energy_above_hull_meV_per_atom": 28, "cohesive_energy_eV_per_atom": 3.97, "band_gap_eV": 0.0, "states_at_fermi_level_per_eV_per_atom": 0.44, "unenhanced_sommerfeld_coefficient_mJ_per_K2_per_mol_of_atoms": 1.03, "density_g_per_cm3": 10.49, "volume_Å3_per_atom": 19.7, "magnetic_order": "none", "formation_energy_with_spin_orbit_eV_per_atom": -0.669, "band_gap_with_spin_orbit_eV": 0.0, "states_at_fermi_level_with_spin_orbit_per_eV_per_atom": 0.45, "dimensions_of_bonding": 3, "is_polar": false, "nearest_neighbours_Å": {"Au–Ga": 2.63, "Y–Au": 3.15}, "neighbours": {"Y": "8 Au at 3.15 Å and 8 Ga at 3.65 Å", "Au": "4 Ga at 2.63 Å, 1 Au at 2.71 Å and 4 Y at 3.15 Å", "Ga": "4 Au at 2.63 Å, 4 Ga at 2.84 Å and 4 Y at 3.65 Å"}, "lowest_mixture_of_other_formulas": [{"formula": "Y2Au3Ga5", "space_group": "Ibam", "share_of_atoms": 0.727, "formation_energy_eV_per_atom": -0.657, "structure_is_from": "OQMD"}, {"formula": "YAu3", "space_group": "Pmmn", "share_of_atoms": 0.218, "formation_energy_eV_per_atom": -0.759, "structure_is_from": "the Materials Project"}, {"formula": "AuGa2", "space_group": "Fm-3m", "share_of_atoms": 0.054, "formation_energy_eV_per_atom": -0.225, "structure_is_from": "the Materials Project"}], "energy_above_that_mixture_meV_per_atom": 16}, "notes_on_the_results": {"notes": ["The crystal lies 28 meV per atom above another structure of this formula, one from OQMD in space group P4/nmm. That structure has a formation energy of −0.667 eV per atom and 19.5 Å³ per atom, and is listed with 10 atoms in its primitive cell. On its own mesh of k-points, that structure's gap is zero in r²SCAN.", "No lower state came from starting with parallel or opposed spins."]}, "run_times": {"relaxation_and_ground_state": ["The learned potential PET-MAD, first guess at the structure, which DFT may not use (5 atoms): 10 s on 4 vCPUs (AMD EPYC).", "Our DFT code, r²SCAN single point, 9 runs: from 5 s (5 atoms, 288 k-points, light settings) to 20 s (10 atoms, 144 k-points, spin-polarised, light settings) on 4 vCPUs, summing to 98 s.", "Our DFT code, r²SCAN relaxation, 2 runs (5 atoms, 5 steps): 11 s (400 k-points) and 20 s (864 k-points) on 4 vCPUs.", "Our DFT code, r²SCAN single point with band energies (5 atoms, 512 k-points, bands at 187 k-points): 13 s on 4 vCPUs (Intel Xeon).", "Our DFT code, r²SCAN single point with density of states (5 atoms, 243 k-points, 1,944-point k-mesh for the density of states): 12 s on 4 vCPUs (AMD EPYC).", "Our DFT code, r²SCAN+SOC single point with density of states (5 atoms, 243 k-points, 1,944-point k-mesh for the density of states): 12 s on 16 vCPUs (AMD EPYC).", "Together these used 14 vCPU-minutes."]}}